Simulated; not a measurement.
{"material": "amorphous SiO₂/largely crystalline HfO₂ with an oxide layer of 75% V and 25% Sn", "family": "dipole layers between amorphous silica and largely crystalline hafnia", "design": {"dopant": "Sn", "codopant": "V", "share": 75}, "added_cations_1e14_per_cm2": {"Sn": 1.81, "V": 5.44}, "method": "Learned potentials made this structure. NEP89 quenched the two films, and PET-MAD relaxed them, and then, with every mass set to 25 u, melted the middle of the stack at 5000 K, held it at 3200 K for 4.5 ps, cooled it to 1400 K in 9 ps and then to 100 K, and relaxed it. r²SCAN at 500 eV (PAW, Γ point, dipole correction) then relaxed it for up to 12 steps, towards 0.12 eV/Å. Atoms tagged 0 stayed where the potentials put them, and those tagged 2 moved as one body. The undoped stacks' and crystalline oxides' values were calculated beforehand in the DFT code, with the same PAW files. A threshold shift is the vacuum step of a blank, which is the same stack with a layer of HfO₂, less this stack's.", "check_against_measurements": "This method missed its check: for six elements, differences between mean shifts were 0.32 V off, where 0.25 was allowed and predicting no change gives 0.44. That supports a large change's direction, and not its size. The other quantities are unchecked. No measured shift was compared for Sn. No measured shift was compared for V.", "limits": "There is no silicon channel, gate metal or fixed charge, and the layer was put at the interface by hand. The potentials have no explicit long-range electrostatics. PET-MAD's energies favour large dipoles more than r²SCAN's do, so it probably exaggerates differences between layers. The slab's free faces can set its gap. The melt's height is fixed by an assumed volume for each oxide, which the added thickness mostly repeats.", "note": "This is one small glass. Its step scatters from glass to glass by 0.6 to 1.2 V, depending on the layer, so only the mean of many is a prediction. A state's shares are as the DFT code divides it among the atoms, and another division would give other shares.", "zero_of_the_shifts": "The blank only adds HfO₂ to HfO₂, which should shift nothing, yet its vacuum step lies 0.26 ± 0.05 V from that of the stack with no layer, for an unknown cause. So the zero of these shifts is unsure by about that much, and those from the blank were mostly more negative than the measured ones. This layer's mean shift is negative from the blank and positive from the stack with no layer, so the calculation doesn't show which way it moves a threshold.", "threshold_shift_of_all_cells_V": {"mean": -0.144, "standard_error": 0.078, "cells": 119, "mean_from_the_stack_with_no_layer": 0.134}, "r2SCAN": {"vacuum_step_hafnia_less_silica_eV": -1.479, "slab_gap_eV": 2.645, "highest_filled_state_shares": {"Si": 0.0, "O": 0.95, "Hf": 0.03, "V": 0.02, "Sn": 0.0}, "lowest_empty_state_shares": {"Si": 0.0, "O": 0.22, "Hf": 0.04, "V": 0.74, "Sn": 0.0}, "threshold_shift_V": 0.628, "largest_force_left_eV_per_angstrom": 0.336, "dopants": {"Sn": {"effective_coordination_number": 4.28, "oxygen_bond_angstrom": 1.984, "share_of_its_oxygens_on_Si": 0.33, "share_of_its_oxygens_on_Hf": 0.33}, "V": {"effective_coordination_number": 3.73, "oxygen_bond_angstrom": 1.718, "share_of_its_oxygens_on_Si": 0.08, "share_of_its_oxygens_on_Hf": 0.71}}, "Si_O_Si_bridges": 45, "oxygens_on_one_Si": 6, "O_O_bonds": 0}, "structure_from_the_learned_potentials": {"cell_angstrom": [10.5, 10.5, 30.0], "elements": "Si O Si O O O O O O Si O O O O Si Si O Si O Si O O O O Si O Si Si O O Si O O Si Si Si O O O Si O Si O O O Si Si Si Si O O O O O O O O O O O Si Si O O Si O O Si O O O O O O O Hf Hf O O Hf O O O Hf O O Hf O Hf O O Hf O Hf O O Hf Hf O O Hf O O Hf O O O O Hf Hf Hf O O O O O Hf O Hf O O O O O O O O Hf Hf O O O Hf Hf Hf O O O O O O Hf Hf O O V O V Sn O O O O O O O V V O O O O O O O O Sn V O O V", "tags": "000101000011010100011110011110011111011001010010000110010001110111100011112121111121212121212111112212112121222211122122222112111221221212221222111111111111111111111111111", "positions_angstrom": [[9.522, 5.212, 6.568], [1.116, 10.161, 7.779], [8.882, 2.516, 6.562], [2.865, 0.19, 9.526], [2.77, 6.05, 5.736], [8.208, 3.176, 12.574], [8.828, 3.955, 5.784], [6.67, 3.954, 9.134], [2.35, 8.626, 5.854], [1.227, 9.735, 6.189], [0.333, 7.917, 12.647], [9.239, 5.661, 12.709], [7.623, 1.512, 6.294], [4.353, 8.418, 10.082], [9.323, 7.994, 6.508], [3.377, 4.445, 9.306], [2.025, 3.406, 5.473], [4.542, 7.228, 9.019], [2.175, 1.933, 7.524], [3.569, 9.743, 10.626], [8.544, 1.318, 10.701], [0.837, 1.831, 9.738], [2.841, 3.982, 14.011], [5.944, 7.46, 8.2], [6.15, 8.318, 6.82], [3.717, 8.977, 14.629], [9.349, 7.274, 12.422], [10.061, 8.041, 9.642], [4.726, 0.112, 11.346], [8.635, 5.38, 7.936], [1.447, 2.0, 6.067], [7.132, 9.65, 10.664], [6.186, 2.379, 11.052], [6.143, 10.048, 11.912], [9.233, 4.254, 11.898], [1.311, 2.911, 10.882], [1.71, 0.561, 5.346], [4.228, 3.107, 9.561], [5.77, 8.794, 12.818], [3.375, 7.465, 6.304], [9.518, 6.581, 5.726], [7.516, 1.92, 11.837], [7.717, 8.217, 6.4], [4.262, 5.771, 9.68], [3.365, 7.484, 7.93], [2.111, 4.739, 6.45], [1.622, 7.775, 11.667], [8.258, 4.146, 8.911], [6.875, 0.624, 7.461], [3.033, 4.495, 7.745], [9.944, 7.774, 8.014], [6.978, 0.69, 12.757], [0.183, 3.575, 11.83], [5.924, 9.937, 6.913], [8.842, 2.826, 8.159], [9.794, 9.619, 9.958], [4.935, 7.755, 5.849], [0.576, 4.932, 6.948], [10.242, 9.147, 5.82], [1.056, 7.596, 10.13], [8.38, 10.397, 9.916], [5.762, 2.697, 9.54], [5.98, 1.523, 8.453], [9.052, 7.373, 10.793], [5.032, 8.184, 14.114], [8.862, 4.475, 10.347], [8.524, 8.12, 13.561], [1.67, 0.915, 8.676], [10.326, 1.927, 6.19], [8.086, 10.448, 8.306], [2.049, 4.19, 10.191], [2.485, 9.146, 11.689], [6.186, 8.205, 15.261], [4.052, 3.295, 17.315], [1.494, 4.565, 24.649], [10.178, 6.86, 20.195], [8.5, 6.01, 23.119], [0.412, 10.172, 15.364], [0.186, 2.067, 18.806], [10.368, 3.026, 20.51], [4.339, 0.458, 17.012], [8.402, 2.904, 20.545], [6.743, 2.174, 22.643], [10.164, 1.125, 16.747], [1.488, 2.121, 24.587], [8.458, 10.454, 16.322], [3.243, 3.417, 24.226], [0.5, 8.896, 20.388], [6.744, 3.424, 24.23], [1.958, 3.526, 20.02], [4.998, 9.815, 24.646], [4.651, 10.167, 19.079], [10.241, 7.417, 22.628], [3.233, 7.009, 20.386], [10.469, 7.511, 15.874], [6.498, 0.821, 18.498], [2.667, 10.279, 15.761], [2.146, 2.858, 18.012], [6.748, 10.144, 22.833], [8.5, 9.822, 24.644], [6.63, 2.311, 20.092], [3.248, 4.888, 22.834], [9.944, 10.244, 18.326], [6.894, 7.321, 20.467], [10.244, 10.143, 22.822], [2.183, 2.106, 11.983], [3.242, 2.167, 22.638], [8.954, 0.288, 20.681], [4.998, 0.758, 23.124], [10.247, 8.671, 24.212], [1.495, 0.755, 23.111], [10.236, 2.171, 22.632], [8.661, 8.115, 19.548], [6.05, 2.147, 15.726], [3.516, 5.777, 18.87], [8.496, 2.129, 24.595], [4.998, 6.006, 23.122], [5.11, 3.672, 20.313], [3.249, 8.669, 24.216], [6.758, 7.422, 22.637], [3.251, 7.415, 22.633], [3.249, 10.14, 22.825], [4.992, 4.567, 24.654], [9.991, 4.736, 19.414], [5.093, 0.996, 20.901], [1.497, 7.374, 24.582], [6.392, 9.187, 19.834], [3.543, 2.544, 20.696], [5.181, 4.948, 18.277], [8.507, 7.378, 24.594], [6.746, 4.895, 22.84], [4.724, 6.626, 13.818], [8.495, 0.762, 23.117], [1.496, 6.001, 23.115], [7.953, 9.626, 18.392], [4.99, 2.124, 24.6], [1.466, 6.248, 21.03], [5.002, 7.375, 24.592], [8.497, 4.572, 24.651], [10.246, 4.888, 22.83], [6.501, 6.4, 18.741], [6.752, 8.672, 24.222], [10.243, 3.418, 24.222], [1.498, 9.815, 24.637], [0.952, 4.164, 17.09], [0.016, 10.45, 20.09], [9.015, 5.472, 16.928], [9.769, 4.261, 17.601], [9.228, 8.936, 15.246], [3.434, 8.863, 19.835], [3.058, 1.222, 14.411], [2.135, 8.754, 17.041], [1.711, 1.291, 16.87], [0.626, 2.331, 14.469], [2.352, 6.274, 15.856], [5.425, 5.974, 16.543], [1.324, 7.283, 16.855], [5.414, 1.984, 17.133], [5.226, 8.586, 17.666], [2.38, 6.47, 12.231], [3.336, 1.386, 19.131], [5.053, 6.461, 21.037], [6.401, 3.225, 18.234], [0.786, 6.895, 18.429], [7.892, 8.106, 17.037], [9.077, 2.804, 16.894], [2.955, 5.901, 14.022], [6.194, 7.494, 16.872], [8.464, 6.136, 21.061], [1.18, 1.004, 20.961], [2.077, 2.432, 13.744]]}, "structure_after_r2SCAN": {"cell_angstrom": [10.5, 10.5, 30.0], "elements": "Si O Si O O O O O O Si O O O O Si Si O Si O Si O O O O Si O Si Si O O Si O O Si Si Si O O O Si O Si O O O Si Si Si Si O O O O O O O O O O O Si Si O O Si O O Si O O O O O O O Hf Hf O O Hf O O O Hf O O Hf O Hf O O Hf O Hf O O Hf Hf O O Hf O O Hf O O O O Hf Hf Hf O O O O O Hf O Hf O O O O O O O O Hf Hf O O O Hf Hf Hf O O O O O O Hf Hf O O V O V Sn O O O O O O O V V O O O O O O O O Sn V O O V", "tags": "000101000011010100011110011110011111011001010010000110010001110111100011112121111121212121212111112212112121222211122122222112111221221212221222111111111111111111111111111", "positions_angstrom": [[9.522, 5.212, 6.568], [1.116, 10.161, 7.779], [8.882, 2.516, 6.562], [2.868, 0.201, 9.554], [2.77, 6.05, 5.736], [8.23, 3.054, 12.581], [8.828, 3.955, 5.784], [6.67, 3.954, 9.134], [2.35, 8.626, 5.854], [1.227, 9.735, 6.189], [0.522, 7.588, 12.616], [9.269, 5.514, 12.687], [7.623, 1.512, 6.294], [4.341, 8.408, 10.074], [9.323, 7.994, 6.508], [3.381, 4.43, 9.304], [2.025, 3.406, 5.473], [4.542, 7.228, 9.019], [2.175, 1.933, 7.524], [3.569, 9.727, 10.642], [8.582, 1.27, 10.68], [0.783, 1.812, 9.694], [3.094, 3.634, 13.751], [5.944, 7.46, 8.2], [6.15, 8.318, 6.82], [4.066, 8.377, 14.263], [9.488, 7.093, 12.355], [10.138, 8.004, 9.623], [4.77, -0.015, 11.414], [8.635, 5.38, 7.936], [1.447, 2.0, 6.067], [7.17, 9.596, 10.531], [6.209, 2.314, 11.043], [6.233, 9.9, 11.824], [9.26, 4.108, 11.894], [1.32, 2.83, 10.856], [1.71, 0.561, 5.346], [4.246, 3.105, 9.571], [6.101, 8.503, 12.57], [3.375, 7.465, 6.304], [9.518, 6.581, 5.726], [7.532, 1.817, 11.818], [7.717, 8.217, 6.4], [4.266, 5.76, 9.661], [3.365, 7.484, 7.93], [2.111, 4.739, 6.45], [1.767, 7.637, 11.583], [8.258, 4.146, 8.911], [6.875, 0.624, 7.461], [3.033, 4.495, 7.745], [9.944, 7.774, 8.014], [7.032, 0.544, 12.688], [0.221, 3.435, 11.868], [5.924, 9.937, 6.913], [8.842, 2.826, 8.159], [9.848, 9.574, 9.963], [4.935, 7.755, 5.849], [0.576, 4.932, 6.948], [10.242, 9.147, 5.82], [1.144, 7.549, 10.06], [8.44, 10.362, 9.881], [5.777, 2.688, 9.546], [5.98, 1.523, 8.453], [9.169, 7.271, 10.753], [5.432, 7.667, 13.762], [8.91, 4.372, 10.346], [8.783, 8.008, 13.506], [1.67, 0.915, 8.676], [10.326, 1.927, 6.19], [8.086, 10.448, 8.306], [2.058, 4.127, 10.2], [2.484, 9.09, 11.681], [6.54, 7.574, 14.931], [4.768, 2.569, 16.799], [2.124, 3.691, 24.183], [10.82, 6.104, 19.859], [9.13, 5.136, 22.653], [1.032, 9.659, 15.06], [0.832, 1.724, 18.233], [11.044, 2.335, 20.089], [4.986, -0.29, 16.589], [9.099, 2.146, 20.072], [7.373, 1.3, 22.177], [10.854, 0.784, 16.377], [2.118, 1.247, 24.12], [9.176, 10.038, 16.235], [3.873, 2.543, 23.759], [1.222, 8.035, 20.141], [7.374, 2.55, 23.764], [2.631, 2.769, 19.738], [5.628, 8.942, 24.18], [5.218, 9.397, 18.664], [10.871, 6.543, 22.162], [3.833, 6.16, 19.873], [11.002, 7.08, 15.788], [7.095, 0.056, 18.136], [3.162, 9.773, 15.403], [2.863, 2.418, 17.658], [7.378, 9.27, 22.366], [9.13, 8.948, 24.178], [7.316, 1.499, 19.723], [3.878, 4.014, 22.368], [10.708, 9.684, 18.165], [7.512, 6.54, 20.011], [10.874, 9.269, 22.356], [2.227, 1.895, 11.832], [3.872, 1.293, 22.172], [9.334, -0.573, 20.346], [5.628, -0.116, 22.658], [10.878, 7.797, 23.746], [2.125, -0.119, 22.645], [10.866, 1.297, 22.166], [9.348, 7.398, 19.171], [6.764, 1.354, 15.364], [4.161, 4.753, 18.442], [9.126, 1.255, 24.129], [5.628, 5.132, 22.656], [5.874, 2.9, 19.991], [3.879, 7.795, 23.75], [7.388, 6.548, 22.171], [3.881, 6.541, 22.167], [3.88, 9.266, 22.359], [5.622, 3.694, 24.188], [10.728, 4.112, 19.081], [5.709, 0.176, 20.492], [2.127, 6.5, 24.115], [6.986, 8.391, 19.365], [4.282, 1.823, 20.296], [5.913, 4.157, 17.779], [9.137, 6.504, 24.128], [7.377, 4.021, 22.374], [5.162, 6.133, 13.291], [9.125, -0.112, 22.651], [2.127, 5.128, 22.649], [8.63, 9.031, 18.174], [5.62, 1.25, 24.133], [2.122, 5.389, 20.613], [5.633, 6.501, 24.126], [9.127, 3.698, 24.184], [10.876, 4.015, 22.364], [7.163, 5.659, 18.272], [7.383, 7.798, 23.756], [10.873, 2.544, 23.755], [2.128, 8.942, 24.17], [1.677, 3.699, 16.683], [0.524, 9.517, 19.882], [9.749, 5.027, 16.739], [10.503, 3.728, 17.248], [9.795, 8.501, 15.127], [4.067, 8.066, 19.48], [3.479, 0.815, 14.035], [2.732, 8.334, 16.807], [2.424, 0.821, 16.542], [1.013, 1.789, 14.457], [2.965, 5.913, 15.53], [6.081, 5.243, 16.085], [1.966, 6.842, 16.615], [6.059, 1.211, 16.746], [5.578, 7.68, 17.315], [2.645, 6.354, 12.012], [4.068, 0.76, 18.686], [5.666, 5.66, 20.552], [7.068, 2.436, 17.854], [1.707, 6.29, 18.196], [8.355, 7.674, 16.667], [9.68, 2.408, 16.444], [3.362, 5.554, 13.652], [6.711, 6.815, 16.489], [9.069, 5.343, 20.612], [1.662, 0.215, 20.422], [2.405, 2.031, 13.589]]}, "run_times": ["melt and quench of 2 cells with the learned potential PET-MAD, 64 runs (171 atoms): 2,137 to 6,844 s each on 4 vCPUs (AMD EPYC, Intel Xeon).", "r²SCAN relaxation, 128 runs (171 atoms): 112 to 1,856 s each on 16 vCPUs (AMD EPYC, Intel Xeon).", "HSE06 single point, 4 runs (171 atoms): 634 to 1,281 s each on 16 vCPUs (AMD EPYC, Intel Xeon)."]}